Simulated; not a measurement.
{"formula": "AgHgI", "space_group": "Pm", "property": "orbital make-up of the electronic states", "method": {"name": "r²SCAN+rVV10, with Löwdin's projections of the states", "program": "our DFT code", "known_error": "In our tests on 61 crystals, our DFT code and VASP agreed within 0.05 eV on a centre and 1 point on a share nine times in ten, but another choice of orbitals often changes a share by 10 to 60% of itself, and typically moves a centre by 0.1 eV, or by 0.3 for an early metal's d and 0.7 for a metal's p."}, "notes": ["Our DFT code projects the states on free atoms' orbitals, made orthogonal by Löwdin's method, and our own script averages over energy, so counts and shares are approximate.", "A shell's centre is the mean energy of the middle 80% of its filled states, over all its element's atoms, and its marks are the means around their 10% and 90% points. Its count includes its share of the bonds, so a formally empty shell has one too.", "Energies are from the valence-band top, and states are counted down to −12 eV, or −17 for Hg 5d and I 5p. A shell may have gaps between its marks, so its centre is a mean and needn't be a level. Weight in a distant band can pull a mark far out, and the centre too.", "The shares of the highest filled and the lowest empty state are means over any states that are degenerate with them. Those within 0.3 eV can differ, since a flatter band nearby can outweigh that state.", "These states are calculated without spin–orbit coupling, which would split Hg 5d and I 5p.", "The remaining notes are on the crystal's structure and ground state.", "r²SCAN+rVV10 puts Cu's and Ag's filled d levels too high, so such a compound's gap is typically 1 to 2 eV too narrow, and can close.", "With spin–orbit coupling a gap in r²SCAN+rVV10 is usually too narrow, so it needn't be nearer the real one than the gap without."], "caution": "Some of these results are doubtful; see the notes after them.", "values": {"filled_shells": {"Ag 4d": {"electrons_per_atom": 9.9, "centre_eV": -3.68, "lower_mark_eV": -4.6, "upper_mark_eV": -2.2}, "Hg 5d": {"electrons_per_atom": 10.0, "centre_eV": -6.09, "lower_mark_eV": -6.5, "upper_mark_eV": -5.5}, "I 5p": {"electrons_per_atom": 5.5, "centre_eV": -2.66, "lower_mark_eV": -4.8, "upper_mark_eV": -0.8}}, "shares_within_0.3_eV_of_the_valence_band_top_percent": {"I 5p": 33, "Ag 4d": 13, "Hg 5d": 1, "the rest": 54}, "shares_within_0.3_eV_of_the_conduction_band_bottom_percent": {"I 5p": 15, "Ag 4d": 2, "Hg 5d": 1, "the rest": 82}, "shares_of_the_highest_filled_state_percent": {"I 5p": 35, "Ag 4d": 10, "the rest": 55}, "shares_of_the_lowest_empty_state_percent": {"I 5p": 15, "Ag 4d": 3, "Hg 5d": 1, "the rest": 81}}, "structure": {"cell": {"a": 6.247, "b": 4.18, "c": 7.252, "beta": 109.03}, "sites": [["Ag", "1a", 0, 0, 0], ["Ag", "1b", -0.3265, 0.5, 0.4244], ["Hg", "1a", 0.4801, 0, 0.616], ["Hg", "1b", 0.1795, 0.5, 0.2976], ["I", "1a", 0.6271, 0, 0.1355], ["I", "1b", 0.0633, 0.5, 0.7517]], "relaxed_in": "r²SCAN+rVV10", "starting_structure": "a calculated one from the Alexandria database"}, "ground_state": {"method": "r²SCAN+rVV10", "program": "our DFT code", "energy_above_hull_meV_per_atom": 65, "magnetic_order": "none"}, "notes_on_the_results": {"notes": ["The rest of the states lies in shells that aren't named, such as most elements' outer s, or in no orbital, as between the atoms. At the valence-band top and conduction-band bottom it is so large that the named shells are a poor description. Most metals' empty p shells aren't projected on, so their neighbours' counts and shares take in part of that weight.", "The remaining notes are on the crystal's structure and ground state.", "The crystal's relaxation moved far from the starting structure."]}, "run_times": {"this_property": ["Our DFT code, r²SCAN+rVV10 single point with density of states (6 atoms, 175 k-points, 1,040-point k-mesh for the density of states): 36 s on 16 vCPUs (Intel Xeon)."]}}